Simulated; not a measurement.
{"formula": "Pb2TmSbO6", "space_group": "R-3", "property": "refractive index and optical absorption", "method": {"name": "r²SCAN by independent particles, moved to HSE06's gap, without excitons, local fields, phonons or spin–orbit coupling", "program": "our DFT code"}, "notes": ["The 4f electrons of Tm are held in the core, so every transition from or to them is missing, and the real crystal can absorb light below these onsets.", "The onsets share the error of HSE06's gap. In our tests on 56 compounds of Tl, Pb or Bi, HSE06 without spin–orbit coupling missed the measured gap by 0.5 eV on average, and was usually too wide.", "Coordinates of k are in the reciprocal axes of the conventional cell.", "The remaining notes are on the crystal's structure and ground state.", "Tm is calculated as trivalent, with its 4f electrons held in the core, so their moment and levels are left out. Its PAW file is pslibrary's, regenerated with an added f projector that was set by agreement with VASP.", "Tm's empty 4f level may really lie below the conduction band, and narrow the gap.", "The gap in r²SCAN is usually too narrow, unless a real 4f level lies inside it.", "With spin–orbit coupling a gap in r²SCAN is usually too narrow, so it needn't be nearer the real one than the gap without.", "The ground state's values with spin–orbit coupling are our DFT code's without it, plus the changes that VASP finds in r²SCAN, since our DFT code can't add it with our PAW files that hold 4f electrons in the core."], "caution": "Some of these results are doubtful; see the notes after them.", "structure": {"cell": {"a": 5.887, "c": 14.068}, "sites": [["Pb", "6c", 0, 0, 0.2615], ["Tm", "3a", 0, 0, 0], ["Sb", "3b", 0, 0, 0.5], ["O", "18f", 0.0266, 0.4532, 0.2504]], "relaxed_in": "r²SCAN", "starting_structure": "a calculated one from the Materials Project"}, "values": {"refractive_index_at_long_wavelengths": 2.25, "electronic_permittivity": 5.05, "refractive_index_at_589_nm": 2.32, "birefringence_at_long_wavelengths": 0.001, "birefringence_at_589_nm": 0.001, "abbe_number": 22, "onset_of_direct_absorption_at_1_per_μm_eV": 3.99, "onset_above_band_gap_eV": 0.0, "onset_of_direct_absorption_at_10_per_μm_eV": 4.45, "direct_absorption_at_589_nm_per_μm": 0, "efficiency_of_an_ideal_solar_cell_0.5_μm_thick_by_direct_absorption_percent": 0.0}, "ground_state": {"method": "r²SCAN", "program": "our DFT code", "energy_above_hull_meV_per_atom": 24, "magnetic_order_without_4f_moments": "none"}, "notes_on_the_results": {"notes": ["Every transition is moved up by 0.65 eV, which makes the least direct gap 3.99 eV, as in HSE06. That is also its band gap.", "The transition across r²SCAN's least direct gap, at the zone-boundary point k = (0, 0.5, 1), is allowed: its Kane energy 2|p|²/m is 3.08 eV, as a mean over polarisations (3.0 across c and 3.3 along c).", "Up to 11 eV, the mean ε₂, smoothed, has a peak of 8.2 at 7.0 eV.", "Spin–orbit coupling, which is left out, narrows the least direct gap by an estimated 0.26 eV, and may move the onsets by as much.", "The remaining notes are on the crystal's structure and ground state.", "Another structure of this formula, one from the Materials Project in space group C2/c, lies 7 meV per atom below the crystal.", "The ground state's band edges weren't searched for again with spin–orbit coupling, so its gap with that may be too wide."], "on_the_method": {"known_error": "We have no test with 4f electrons held in the core, and in our tests on 54 other crystals with direct gaps over 1.2 eV, it missed the refractive index measured below the gap by 3% on average."}}, "run_times": {"this_property": ["Our DFT code, HSE06 single point with band energies (10 atoms, 50 k-points, bands at 1 k-point): 28 s on 16 vCPUs (AMD EPYC).", "Our DFT code, r²SCAN single point with independent-particle optics, 2 runs (10 atoms, 5×5×5 k-mesh): 7 s (1 k-point for the optics, 22 empty bands) and 2.4 min (36 empty bands) on 4 vCPUs (AMD EPYC).", "Together these used 18 vCPU-minutes."]}}